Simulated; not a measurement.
{"property": "segregation of a dopant, solute or vacancy to a planar fault", "host": "Hf", "host_structure": "hcp", "fault": "I2 stacking fault on (0 0 0 1)", "guest": "Co on a site of Hf", "series": ["Guests on sites of Hf at the I2 stacking fault on (0 0 0 1) in hcp Hf"], "definition": "A segregation energy is that of the cell with the guest at a site, less that with it at the reference, 11.4 Å from the fault's middle. A negative one means that the fault binds the guest.", "method": "r²SCAN, with plane waves and PAW, in a fixed periodic cell of 120 sites, in which the faults lie 25 Å apart and the guest 11.1 Å from its images. The learned potential PET-MAD, which knows no charge, relaxed 12 starts, with the guest or its neighbours pushed off each site. r²SCAN relaxed every atom, from each ideal site and from a form off it, keeping each start's symmetry. The plane waves faded out smoothly about a cutoff of 510 eV, with Gaussian smearing of 0.2 eV, and energies are taken to zero width. It was relaxed on 3×3×1 k-points, and its energy is on 6×6×2. The DFT code's search for lower electronic states ran on each final structure, on the coarser mesh, and included magnetic ones. PBEsol and RPBE repeated the main sites as single points on r²SCAN's structures, at 390 and 390 eV. The structures were scaled by 0.989 for PBEsol and 1.012 for RPBE, which brings the pure host to that functional's own volume. There is no spin–orbit coupling, and no vibration or temperature. Neighbours are listed out to 3.81 Å, or to 1.22 times the nearest one's distance if that is more. As the guest left the centre of a far site, it was also pushed that way at each site where it had stayed at the centre, and the opposite way to its move at every site, and relaxed again.", "known_errors": "No segregation energy has been checked directly. The changes that they imply in an intrinsic fault's energy missed their check against four measured alloys of Cu and Ag, with 5 to 10% of solute: all fell, as measured, but the median error was 75% (8 mJ/m²), and the three of Cu fell too far. Wider or longer cells, or denser k-meshes, moved the energies of ten substitutional solutes in nonmagnetic elemental metals by 0.005 eV (5%) on average, and at most by 0.02. Larger cells weren't tried in compounds. A search with three times the starts and no symmetry changed one of 13 cases drawn at random, none of them an interstitial, by over 0.01 eV. That was Ni in TiN, by 0.06, which can leave its site in several directions. A metal's expansion is an estimate, corrected by the finer mesh's stress and a guessed stiffness, and can differ by 0.05 Å from its relaxed structure's.", "doubts": ["Some of these results are doubtful; see the notes after them."], "segregation_energy_on_the_site_nearest_the_fault's_middle_eV": {"r2SCAN": -0.125, "PBEsol": 0.108, "RPBE": 0.043}, "agreement": "The methods disagree on the sign. They span 0.233, or 253% of their mean size.", "lowest_site_near_the_fault": {"height_ang": -3.83, "segregation_energy_eV": {"r2SCAN": -0.147, "PBEsol": -0.156, "RPBE": -0.125}}, "sites": [{"height_ang": -1.28, "segregation_energy_eV": {"r2SCAN": -0.125, "PBEsol": 0.108, "RPBE": 0.043}, "r2SCAN": {"without_the_guest": {"stacking": "cubic", "neighbours_ang": "3 Hf at 3.144, 3 Hf at 3.160, 6 Hf at 3.199"}, "neighbours_ang": "3 Hf at 3.104, 3 Hf at 3.116, 6 Hf at 3.188", "move_off_the_site_ang": 0.03, "moment_muB": 1.97, "segregation_on_the_coarser_mesh_eV": -0.071}}, {"height_ang": -3.83, "segregation_energy_eV": {"r2SCAN": -0.147, "PBEsol": -0.156, "RPBE": -0.125}, "r2SCAN": {"without_the_guest": {"stacking": "hexagonal", "neighbours_ang": "3 Hf at 3.137, 3 Hf at 3.144, 6 Hf at 3.199"}, "neighbours_ang": "2 Hf at 2.743, 2 Hf at 2.923, 2 Hf at 2.982, 1 Hf at 3.223, 1 Hf at 3.230, 1 Hf at 3.392, 1 Hf at 3.445, 2 Hf at 3.639", "move_off_the_site_ang": 0.53, "moment_muB": 1.64, "segregation_on_the_coarser_mesh_eV": -0.12}}, {"height_ang": -8.88, "segregation_energy_eV": {"r2SCAN": 0.007}, "r2SCAN": {"without_the_guest": {"stacking": "hexagonal", "neighbours_ang": "3 Hf at 3.123, 3 Hf at 3.130, 6 Hf at 3.199"}, "neighbours_ang": "2 Hf at 2.727, 2 Hf at 2.937, 2 Hf at 2.950, 2 Hf at 3.216, 1 Hf at 3.413, 1 Hf at 3.430, 2 Hf at 3.635", "move_off_the_site_ang": 0.55, "moment_muB": 1.65, "segregation_on_the_coarser_mesh_eV": 0.009}}, {"height_ang": -11.41, "role": "the reference", "stands_at_eV": 0.0, "r2SCAN": {"without_the_guest": {"stacking": "hexagonal", "neighbours_ang": "3 Hf at 3.125, 3 Hf at 3.130, 6 Hf at 3.199"}, "neighbours_ang": "2 Hf at 2.721, 2 Hf at 2.941, 2 Hf at 2.946, 2 Hf at 3.214, 1 Hf at 3.427, 1 Hf at 3.432, 2 Hf at 3.639", "move_off_the_site_ang": 0.56, "moment_muB": 1.64}}], "change_in_the_fault's_energy_for_each_percent_of_those_sites_mJ_per_m2": {"about": "It's an estimate for dilute guests spread at random, with no segregation. One part sums the energies on the 4 atomic planes of Hf nearest the fault, and is uncertain by about 0.5, from the reference alone. The other is from the fault's own stress, as each per cent changes the lattice by −0.136%, taken as alike along all axes.", "r2SCAN": -11.2, "its_parts": {"from_the_sites": -9.8, "from_the_lattice": -1.4}}, "relaxation_volume_at_the_reference_from_the_cell's_pressure_r2SCAN_ang3": -9.1, "clean_fault_r2SCAN": {"energy_mJ_per_m2": 346, "expansion_along_the_normal_ang": 0.1, "volume_for_each_site_ang3": 22.45}, "perfect_crystal_r2SCAN": {"space_group": "P6_3/mmc (194)", "unstrained_cell_to_which_the_indices_refer": {"a_ang": 3.198, "b_ang": 3.198, "c_ang": 5.047, "alpha": 90.0, "beta": 90.0, "gamma": 120.0}, "bulk_modulus_at_fixed_shape_and_sites_GPa": 110}, "structures_r2SCAN": {"about": "The atoms are those nearest the guest, in Å from it, with z along the fault's normal.", "cell_ang": [[9.596, -5.54, 0.0], [0.0, 11.08, 0.0], [-1.599, -0.923, 25.337]], "at_a_height_of_-1.28_ang": ["Co 0.000 0.000 0.000", "Hf 0.001 -1.835 2.504", "Hf -1.589 0.918 2.504", "Hf 1.591 0.919 2.503", "Hf -1.555 -0.898 -2.545", "Hf 1.557 -0.898 -2.545", "Hf 0.001 1.798 -2.545", "Hf 1.595 2.759 -0.036", "Hf 3.186 0.002 -0.036", "Hf -1.592 -2.760 -0.038", "Hf -3.186 0.002 -0.038", "Hf 1.593 -2.762 -0.037", "Hf -1.596 2.761 -0.037", "Hf -3.222 -1.861 2.545", "Hf 3.225 -1.860 2.545", "Hf 0.001 3.723 2.545", "Hf 0.001 -3.714 -2.584", "Hf -3.216 1.858 -2.584", "Hf 3.219 1.859 -2.584", "Hf -0.001 0.000 -5.046", "Hf -1.593 -0.920 5.040", "Hf 1.593 -0.919 5.041", "Hf 0.000 1.839 5.041", "Hf -1.598 -4.589 2.519", "Hf -4.774 0.910 2.519", "Hf 1.601 -4.590 2.519", "Hf -3.174 3.682 2.519", "Hf 3.193 -3.680 -2.556", "Hf -1.590 4.605 -2.556", "Hf 4.784 -0.924 -2.556"], "at_the_reference": ["Co 0.000 0.000 0.000", "Hf 1.563 -2.228 -0.002", "Hf -1.565 -2.227 -0.001", "Hf 1.569 -0.337 -2.464", "Hf -1.571 -0.337 -2.463", "Hf -1.572 -0.337 2.469", "Hf 1.571 -0.338 2.469", "Hf 3.157 0.594 -0.002", "Hf -3.161 0.595 -0.002", "Hf -0.001 2.372 -2.474", "Hf 0.000 2.373 2.480", "Hf 1.610 3.262 -0.002", "Hf -1.615 3.263 -0.002", "Hf 0.000 -3.153 -2.519", "Hf 0.000 -3.152 2.523", "Hf 3.212 2.411 -2.530", "Hf -3.213 2.411 -2.531", "Hf 3.212 2.411 2.534", "Hf -3.213 2.411 2.535", "Hf -0.002 0.569 4.971", "Hf -0.002 0.570 -4.976", "Hf -0.002 -5.015 -0.002", "Hf -3.183 -3.130 -2.511", "Hf 3.183 -3.130 -2.511", "Hf -3.184 -3.130 2.516", "Hf 3.184 -3.130 2.516", "Hf 4.785 -2.205 -0.002", "Hf -4.789 -2.205 -0.002", "Hf 4.776 -0.355 -2.511", "Hf -4.777 -0.355 2.517"]}, "notes_on_the_results": {"doubts": ["The lowest form found isn't the same at every site, so a lower one may have been missed at some.", "The guest lies 0.56 Å off its site at the reference, and not every direction was tried at each site. ", "In PBEsol the largest moments at the main sites are 0.71, 1.33 and 0.64 μB, unlike r²SCAN's, so its energies are of another magnetic state."]}, "run_times": ["r²SCAN relaxation of the perfect crystal, in the DFT code (2 atoms): 20 s on 8 vCPUs (AMD EPYC).", "r²SCAN relaxation of a fault, with single points of it and of the perfect crystal, in the DFT code (10 atoms): 717 s on 16 vCPUs (Intel Xeon).", "a search of a guest's sites and forms on the learned potential PET-MAD (120 atoms): 38 s on 16 vCPUs (AMD EPYC).", "r²SCAN runs of the wide cell without a guest, in the DFT code, 2 runs (120 atoms): 355 to 1,050 s each on 16 vCPUs (Intel Xeon).", "r²SCAN relaxation and single point of a guest at one site, in the DFT code (120 atoms): 3,233 s on 32 vCPUs (Intel Xeon).", "r²SCAN relaxation and single point of a guest at one site, in the DFT code, 11 runs (120 atoms): 111 to 273 s each on one H100.", "PBEsol search for the perfect crystal's volume, in the DFT code (2 atoms): 12 s on 8 vCPUs (Intel Xeon).", "PBEsol single points on r²SCAN's structures, in the DFT code, 3 runs (120 atoms): 49 to 82 s each on one H100.", "RPBE search for the perfect crystal's volume, in the DFT code (2 atoms): 15 s on 8 vCPUs (Intel Xeon).", "RPBE single points on r²SCAN's structures, in the DFT code, 3 runs (120 atoms): 49 to 61 s each on one H100."]}